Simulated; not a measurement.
{"material": "A stack of α-In₂Se₃-type In₂S₃ (fourfold side up), α-In₂Se₃-type In₂S₃ (fourfold side down) and α-In₂Se₃-type In₂S₃ (fourfold side down), from the bottom, stacked as AcBbA BcCaB CaAbC", "series": ["3 layers of α-In₂Se₃-type In₂S₃: the stacking changes"], "method": "Plane-wave PAW DFT in VASP, with static nuclei and a dipole correction, for a free-standing stack. It's relaxed in r²SCAN+rVV10 at 380 eV and 12×12 k-points, and again in each of rev-vdW-DF2, optB86b-vdW and LDA, on that method's own lattice. The lattice is the lone layer's. HSE06-D3(BJ) gives single points on the r²SCAN+rVV10 structures, at 350 eV and 6×6 k-points. Levels are generalised Kohn–Sham ones, on the mesh and the lines of symmetry, or for HSE06 on its mesh and at the main method's edges and valleys. Spin–orbit coupling is left out unless it's named, and starts with spin were tried in r²SCAN+rVV10. Each layer's type of structure is assumed, and it may never have been made in that form. The stacking is chosen, and keeps its threefold symmetry. It needn't be the lowest. Where a gap is closed, or so small that the smearing lets charge cross it, those k-points are too few. So unless a doubt says otherwise, the levels there, and any step and moved electrons, are from single points with 30×30 k-points and a smearing of 0.01 eV. So is the binding energy, while the structures keep the usual settings. The FFT grids are set by hand, so that compared runs share them, and VASP warns wherever one is under its accurate size.", "definitions": "A stacking's letters are its planes' sites from the bottom, with capitals for the anions and a space between layers. Two layers are parallel if the sites run the same way from the first plane of each to its second. The binding energy is against the layers alone on the same lattice, per area of one interface, and a spacing is between the facing planes of atoms. The potential's step is the electrostatic potential in the vacuum above less that below, and so is positive where the dipole points up. An electron's vacuum level is that much higher below than above. The polarisation is the dipole per area, which is ε₀ times the step. The moved electrons are those that cross the middle of a gap as the layers are put together.", "known_errors": ["Against measurements, r²SCAN+rVV10's mean absolute error, as a share of their mean, is 16% for the steps of BN's and four dichalcogenides' parallel stacks of 2 to 6 layers (chiefly Wang et al., arXiv:2108.07659, and Cao et al., arXiv:2407.20303; 14 values, mostly too low; 18% in changes between like cases, with 13 of 16 the right way; mark met); 0.3% for hexagonal layers' lattice constants, against their bulk crystals' (11 values, mostly too high; 2.2% in changes between like cases, with 53 of 53 the right way; mark met); 1.6% for the distances between layers' middles, against their bulk crystals' (13 values, mostly too high; 3.4% in changes between like cases, with 67 of 67 the right way; mark met). The marks are our own, and were set beforehand.", "r²SCAN+rVV10's steps are 10% off measured ones in bilayers and 20% in thicker stacks, for BN and dichalcogenides. It puts MoS₂'s above those of WS₂, MoSe₂ and WSe₂, where the one study of all four puts it lowest.", "The LDA has no long-range dispersion. Its binding energies in an early sample of bilayers differ from r²SCAN+rVV10's by 34% (144 cases, mostly below, and 50% at worst).", "Band edges and gaps weren't checked against measurements. These methods' gaps, HSE06's included, are usually under a free layer's quasiparticle gap."], "doubts": ["Some of these results are doubtful; see the notes after them."], "layers": [{"layer": "α-In₂Se₃-type In₂S₃ (fourfold side up)", "structure": "of α-In₂Se₃'s type", "r²SCAN+rVV10": {"own_lattice_constant_A": 3.868, "strain_percent": 0.0, "size_of_its_own_step_V": 1.64}}, {"layer": "α-In₂Se₃-type In₂S₃ (fourfold side down)", "structure": "of α-In₂Se₃'s type", "r²SCAN+rVV10": {"own_lattice_constant_A": 3.868, "strain_percent": 0.0, "size_of_its_own_step_V": 1.64}}], "each_layer_against_the_one_below": ["antiparallel", "parallel"], "lattice_constant_A": {"r²SCAN+rVV10": 3.868, "rev-vdW-DF2": 3.891, "optB86b-vdW": 3.882, "LDA": 3.824}, "binding_energy_meV_per_A2": {"r²SCAN+rVV10": 15.59, "LDA": 9.77}, "spacings_from_the_bottom_A": {"r²SCAN+rVV10": [3.023, 2.982], "rev-vdW-DF2": [2.956, 2.873], "optB86b-vdW": [2.954, 2.878], "LDA": [2.824, 2.733]}, "potential's_step_mV": {"r²SCAN+rVV10": -1428.2, "rev-vdW-DF2": -951.8, "optB86b-vdW": -969.7, "LDA": -1045.3, "HSE06-D3(BJ)": -1701.6}, "methods_agree_on_its_sign": "yes", "polarisation_pC_per_m": {"r²SCAN+rVV10": -12.646, "rev-vdW-DF2": -8.427, "optB86b-vdW": -8.586, "LDA": -9.255, "HSE06-D3(BJ)": -15.066}, "rise_of_the_mean_potential_at_the_atoms_from_each_layer_to_the_next_mV": {"r²SCAN+rVV10": [76.1, -1505.3], "rev-vdW-DF2": [145.7, -1114.4], "rev-vdW-DF2 with spin–orbit coupling": [146.0, -1113.0], "optB86b-vdW": [145.8, -1132.0], "LDA": [143.9, -1210.3], "HSE06": [16.4, -1700.4]}, "electrons_moved_up_across_each_gap_1e12_per_cm2": {"r²SCAN+rVV10": [-1.17, -3.74]}, "note_on_the_edges": "In r²SCAN+rVV10, rev-vdW-DF2, rev-vdW-DF2 with spin–orbit coupling, optB86b-vdW and LDA the filled and empty bands cross or nearly touch, so there is little or no gap.", "gap_eV": {"HSE06": 0.163}, "valence_and_conduction_edges_against_the_vacuum_above_eV": {"HSE06": [-7.749, -7.586]}, "their_places": {"HSE06": ["0.25 of the way from Γ to M, with 0%, 0% and 100% on the layers from the bottom", "Γ, with 48%, 50% and 2% on the layers from the bottom"]}, "r²SCAN+rVV10_structure": {"cell_A": [[3.3495, -1.9338, 0.0], [3.3495, 1.9338, 0.0], [0.0, 0.0, 40.0]], "fractional_positions": {"S": "0.0000 0.0000 0.1864; 0.3333 0.3333 0.2572; 0.0000 0.0000 0.3454; 0.3333 0.3333 0.4209; 0.6667 0.6667 0.5091; 0.3333 0.3333 0.5798; 0.6667 0.6667 0.6544; 0.0000 0.0000 0.7425; 0.6667 0.6667 0.8133", "In": "0.6667 0.6667 0.2164; 0.3333 0.3333 0.3168; 0.6667 0.6667 0.4494; 0.0000 0.0000 0.5497; 0.0000 0.0000 0.6829; 0.3333 0.3333 0.7832"}}, "notes_on_the_results": {"doubts": ["In r²SCAN+rVV10, rev-vdW-DF2, rev-vdW-DF2 with spin–orbit coupling, optB86b-vdW and LDA the gap of the stack is under 0.15 eV, or closed (bands that overlap can show as a negative gap, or as a small positive one). So small a gap is rough, since the k-mesh and the smearing can move it by a few hundredths of an eV or more."]}, "run_times": ["r²SCAN+rVV10 relaxation in VASP, 3 runs (5 atoms): 181 to 215 s each on 8 vCPUs (AMD EPYC).", "r²SCAN+rVV10 relaxation in VASP (15 atoms): 964 s on 16 vCPUs (AMD EPYC).", "r²SCAN+rVV10 single point and bands in VASP, 2 runs (15 atoms): 816 to 1,506 s each on 32 vCPUs (Intel Xeon).", "r²SCAN+rVV10 single points in VASP (5 atoms): 160 s on 32 vCPUs (AMD EPYC).", "rev-vdW-DF2 relaxation in VASP, 3 runs (5 to 15 atoms): 152 to 1,028 s each on 8 vCPUs (AMD EPYC).", "rev-vdW-DF2 single point and bands in VASP (15 atoms): 425 s on 16 vCPUs (AMD EPYC).", "rev-vdW-DF2 single point and bands with spin–orbit coupling in VASP, 2 runs (15 atoms): 1,190 to 5,760 s each on 32 vCPUs (AMD EPYC, Intel Xeon).", "rev-vdW-DF2 single point and bands in VASP (15 atoms): 815 s on 32 vCPUs (Intel Xeon).", "rev-vdW-DF2 single points in VASP (5 atoms): 64 s on 16 vCPUs (AMD EPYC).", "optB86b-vdW relaxation in VASP, 3 runs (5 to 15 atoms): 141 to 1,151 s each on 8 vCPUs (AMD EPYC).", "optB86b-vdW single point and bands in VASP (15 atoms): 294 s on 16 vCPUs (AMD EPYC).", "optB86b-vdW single point and bands in VASP (15 atoms): 385 s on 32 vCPUs (Intel Xeon).", "optB86b-vdW single points in VASP (5 atoms): 153 s on 16 vCPUs (Intel Xeon).", "LDA relaxation in VASP, 3 runs (5 to 15 atoms): 60 to 797 s each on 8 vCPUs (AMD EPYC, Intel Xeon).", "LDA single point and bands in VASP (15 atoms): 932 s on 16 vCPUs (AMD EPYC).", "LDA single point and bands in VASP (15 atoms): 584 s on 32 vCPUs (Intel Xeon).", "LDA single points in VASP (5 atoms): 129 s on 16 vCPUs (Intel Xeon).", "r²SCAN+rVV10 single points with spin in VASP (15 atoms): 1,874 s on 16 vCPUs (AMD EPYC).", "r²SCAN+rVV10 single points of the layers, together and alone, in VASP (15 atoms): 2,295 s on 32 vCPUs (AMD EPYC).", "HSE06-D3(BJ) single point in VASP (15 atoms): 12,869 s on 32 vCPUs (AMD EPYC)."]}